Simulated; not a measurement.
{"formula": "Sc3SeS2", "space_group": "Immm", "property": "surface energy and work function", "of": {"face": "(0 1 0)", "termination": "Sc3SeS2, with Sc3SeS2 at 2.65 Å beneath it as cut"}, "method": {"name": "r²SCAN on a slab", "program": "dft", "known_error": "In our r²SCAN tests, work functions were 0.2 eV too low on average and up to 0.7 (37 faces of 16 crystals), and five elements' mean surface energies within 21% of measurement; compounds' are untested."}, "notes": ["The surface stress is rough: in our test on one face of a metal, it went from 0.8 to 1.9 N/m with the mesh and the thickness.", "The cut breaks 9.5 Sc–S (2.65 Å), 9.5 Sc–Sc (3.60 Å) and 4.7 Sc–Se (2.65 Å) bonds per nm², for the two new faces together.", "The slab is bare and stoichiometric. A learned potential (PET-OMat) chose its cut and starting positions, from which r²SCAN relaxed it. A reconstruction may have been missed, and no other thickness was tried."], "structure": {"cell": {"a": 3.742, "b": 5.292, "c": 11.253}, "sites": [["Sc", "2a", 0, 0, 0], ["Sc", "4i", 0, 0, 0.3193], ["Se", "2d", 0.5, 0, 0.5], ["S", "4j", 0.5, 0, 0.1632]], "relaxed_in": "r²SCAN", "starting_structure": "a calculated one from the Alexandria database", "slab": {"atoms": 30, "thickness_A": 13.2, "surface_cell": {"a": 3.74, "b": 11.25, "gamma": 90.0}}}, "values": {"surface_energy_J_per_m2": 0.5, "work_function_eV": 2.85, "tensile_surface_stress_averaged_over_directions_N_per_m": 2.5, "outer_atoms_move_out_from_slab_middle_A": {"Sc": {"least": -0.23, "greatest": -0.12}, "Se": 0.32, "S": 0.14}}, "ground_state": {"method": "r²SCAN", "program": "dft", "energy_above_hull_meV_per_atom": 53, "magnetic_order": "none"}, "run_times": {"this_property": ["The learned potential PET-OMat, first guess at the structure, which DFT may not use (6 atoms): 8 s on 4 vCPUs (Intel Xeon).", "The learned potential PET-OMat, screening and relaxations of candidate slabs, 3 runs (at most 112 atoms): from 31 s (1 face) to 2.5 min (14 faces) on 16 vCPUs (AMD EPYC), summing to 3.5 min.", "r²SCAN relaxation in a fixed cell (30 atoms, 40 k-points, cell with vacuum, 5 steps): 67 s on 16 vCPUs (Intel Xeon).", "r²SCAN single point, 2 runs: 37 s (6 atoms, 1,875 k-points) and 63 s (30 atoms, 75 k-points, cell with vacuum) on 4 vCPUs.", "r²SCAN relaxation in a fixed cell, 3 runs (cell with vacuum, 5 steps): from 32 s (36 atoms, 35 k-points) to 51 s (36 atoms, 30 k-points) on 16 vCPUs (AMD EPYC), summing to 2.0 min.", "r²SCAN single point, 6 runs: from 22 s (6 atoms, 1,890 k-points) to 67 s (36 atoms, 72 k-points, cell with vacuum) on 16 vCPUs, summing to 4.5 min.", "Together these used 3.1 vCPU-hours.", "These runs were for 4 cuts of its faces together."]}}